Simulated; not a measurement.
{"formula": "KTlBeBr4", "space_group": "P2_1/m", "property": "band gap", "method": {"name": "HSE06, without phonons or spin–orbit coupling, but for the values that name the coupling", "program": "dft", "known_error": "In our tests on ten halides of Tl or Pb, HSE06 without spin–orbit coupling missed the measured gap by 0.3 eV on average, either way."}, "notes": ["HSE06's band edges were sought on its k-mesh, at points where the ground state's bands lie at or near their edges, and where its own levels pointed to a narrower gap. So a place that symmetry doesn't fix is usually taken from those bands, and is only rough.", "The change that spin–orbit coupling makes to the gap is from HSE06 made self-consistent with it.", "In our tests on five halides of Tl or Pb, HSE06's gap with the coupling was 0.4 to 1.0 eV narrower than the measured one.", "Coordinates of k are in the reciprocal axes of the conventional cell."], "values": {"band_gap_eV": 5.16, "gap_type": "indirect", "valence_top_at": "near k = (0, 0.39, 0.49)", "conduction_bottom_at": "zone-boundary point k = (0, 0, 0.5)", "least_direct_gap_eV": 5.29, "least_direct_gap_at": "near k = (0, 0.39, 0.49)", "band_gap_with_spin_orbit_eV": 4.73, "gap_type_with_spin_orbit": "indirect, but nearly direct", "least_direct_gap_with_spin_orbit_eV": 4.75}, "structure": {"cell": {"a": 6.687, "b": 7.083, "c": 9.287, "beta": 109.74}, "sites": [["K", "2e", 0.1984, 0.25, 0.0312], ["Tl", "2e", 0.3135, 0.25, 0.5916], ["Be", "2e", 0.8157, 0.25, 0.2218], ["Br", "2e", 0.5911, 0.25, 0.3451], ["Br", "2e", 0.6572, 0.25, 0.9702], ["Br", "4f", -0.0221, 0.5026, 0.716]], "relaxed_in": "r²SCAN+rVV10", "starting_structure": "a calculated one from the Alexandria database"}, "ground_state": {"method": "r²SCAN+rVV10", "program": "dft", "energy_above_hull_meV_per_atom": 0, "band_gap_eV": 4.67, "band_gap_with_spin_orbit_eV": 4.16, "magnetic_order": "none"}, "run_times": {"this_property": ["HSE06 single point with band energies, 2 runs (14 atoms): 18 s (12 k-points, bands at 2 k-points) and 20 s (18 k-points, bands at 9 k-points) on 16 vCPUs (Intel Xeon).", "HSE06+SOC single point with band energies (14 atoms, 12 k-points, bands at 2 k-points): 1.9 min on 16 vCPUs (Intel Xeon).", "Together these used 40 vCPU-minutes."]}}